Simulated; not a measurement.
{"formula": "Rb3NpPu2S6", "space_group": "C2/m", "property": "effective masses", "method": {"name": "r²SCAN+rVV10 without spin–orbit coupling or phonons, as the bare bands' conductivity masses, averaged over each edge's carriers at 300 K", "program": "The DFT code and BoltzTraP2 26.3.1", "known_error": "We have no test on magnets or on bands as narrow as its electrons', whose masses depend strongly on the functional, and whose real carriers often hop as small polarons."}, "notes": ["A carrier's mass is the harmonic mean over directions.", "The distance to the next band is the least at one k-point, among the states within 0.1 eV of the edge.", "A density-of-states mass is that of one band with both spins which would hold as many carriers.", "The moments are held in their order, which a real crystal may have lost at 300 K. Another order, even of nearly the same energy, can halve or double a heavy mass.", "Values are capped at 50 mₑ. A heavier mass is only rough, and the interpolation's noise can make it far too light.", "In reality an actinide's 5f bands are much changed by spin–orbit coupling and by correlation, which are left out, so the figures for any edge that is made of them are only a rough guide.", "Coordinates of k are in the reciprocal axes of the conventional cell.", "The remaining notes are on the crystal's structure and ground state.", "A partly filled 5f shell has several states in r²SCAN, and a calculation can end in one that is up to 0.1 eV per atom above the lowest, with another gap and another ranking of the magnetic orders.", "The ground state's moments on neptunium and plutonium are the spins alone, without the orbital moments that spin–orbit coupling brings. The real moments on neptunium and plutonium, and their order, may be quite different, or they may vanish.", "r²SCAN puts the filled 5f levels of neptunium and plutonium too high and the empty ones too low, so the real gap may be much wider than r²SCAN's.", "r²SCAN+rVV10 can choose the wrong magnetic order, or give one to a crystal that really has none."], "caution": "Some of these results are doubtful; see the notes after them.", "structure": {"cell": {"a": 7.235, "b": 12.456, "c": 7.953, "beta": 107.68}, "sites": [["Rb", "2a", 0, 0, 0], ["Rb", "4g", 0, 0.3337, 0], ["Np", "2d", 0, 0.5, 0.5], ["Pu", "4h", 0, 0.1667, 0.5], ["S", "4i", 0.2313, 0, 0.695], ["S", "8j", 0.2317, 0.3334, 0.6963]], "relaxed_in": "r²SCAN+rVV10", "starting_structure": "a calculated one from the Alexandria database"}, "values": {"electron_mass_mₑ": 11, "electron_masses_by_direction_mₑ": {"along b": 7.6, "along a": 7.7, "normal to the ab plane": "over 50"}, "electron_density_of_states_mass_mₑ": 6.9, "effective_density_of_conduction_states_at_300_K_per_cm3": 4.5e+20, "conduction_bottom_at": "Γ", "distance_to_the_next_conduction_band_of_its_spin_eV": 0.04, "distance_to_the_conduction_bottom_of_the_other_spin_eV": 0.85, "hole_mass_mₑ": 2.0, "hole_masses_by_direction_mₑ": {"along a": 1.1, "along b": 1.7, "normal to the ab plane": 43}, "hole_density_of_states_mass_mₑ": 1.8, "effective_density_of_valence_states_at_300_K_per_cm3": 6.2e+19, "valence_top_at": "Γ", "distance_to_the_next_valence_band_of_its_spin_eV": 0.08, "distance_to_the_valence_top_of_the_other_spin_eV": 2.01}, "ground_state": {"method": "r²SCAN+rVV10", "program": "dft", "energy_above_hull_meV_per_atom": 0, "magnetic_order": "ferromagnetic", "kind_of_order_is_decided_in_this_method": false}, "notes_on_the_results": {"notes": ["Electrons, whose edge lies at Γ: 7.60 mₑ along b, 7.71 along a and 270 normal to the ab plane, with a harmonic mean of 11.3. Their density-of-states mass, that of one band with both spins which would hold as many carriers as all their valleys do, is 6.87 mₑ. At the edge's own wavevector, the next band of its spin lies 0.08 eV higher. Among the states within 0.1 eV of the edge, that vertical distance falls to about 0.04 eV. The other spin's edge lies about 0.85 eV higher.", "HSE06 puts the conduction bottom at zone-boundary point k = (0.5, 0.5, −0.5), so the electrons' masses may differ from these.", "The gap of these bands, 0.53 eV, is well under HSE06's, 1.69, so their edges may be other states than the real ones, or have other shapes.", "The remaining notes are on the crystal's structure and ground state.", "The magnetic order is undecided, since an order that lay near or below parallel spins in rougher runs has no final run on this structure."]}, "run_times": {"this_property": ["r²SCAN+rVV10 single point with band energies, 5 runs (12 atoms, 120 k-points, spin-polarised): from 16 min (bands at 273 k-points) to 22 min (bands at 320 k-points) on 16 vCPUs (Intel Xeon), summing to 93 min.", "BoltzTraP2, band interpolation and Boltzmann transport (12 atoms, 12 bands, 628 irreducible k-points): 11 s on 4 vCPUs (AMD EPYC).", "Together these used 25 vCPU-hours."]}}